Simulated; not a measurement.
{"formula": "Mg5AuIn", "space_group": "P4/mmm", "property": "Bader charges", "method": {"name": "r²SCAN, with Bader's analysis of the density", "program": "our DFT code", "known_error": "In our tests on over 100 crystals, our DFT code's and VASP's mean charges of an element differed by 0.01 e in the median, and by about 0.3 e at most, in perchlorates, where our DFT code's match a calculation with all the electrons."}, "notes": ["Sites are numbered by element in the order of the structure's list, and are given only where an element's atoms differ by 0.05 e or more.", "A Bader charge is not an oxidation state: in a salt it's usually smaller, and in an alloy it also counts how the atoms share the space.", "Our own script averages the atoms' charges, and gives any maximum of the density on a bond between two like atoms of a non-metal or metalloid to those atoms.", "Electrons between the atoms, as in an electride, count as an atom's unless the density has a maximum there.", "The values leave out spin–orbit coupling."], "structure": {"cell": {"a": 4.611, "c": 7.126}, "sites": [["Mg", "1a", 0, 0, 0], ["Mg", "4i", 0, 0.5, 0.2904], ["Au", "1b", 0, 0, 0.5], ["In", "1c", 0.5, 0.5, 0]], "relaxed_in": "r²SCAN", "starting_structure": "a calculated one from the Alexandria database"}, "values": {"mean_charges_e": {"Mg": 1.43, "Au": -3.93, "In": -3.2}, "charges_of_unlike_sites_e": {"Mg1": 1.3, "Mg2": 1.46}, "mean_basin_volumes_Å3": {"Mg": 8.2, "Au": 55.0, "In": 55.4}}, "ground_state": {"method": "r²SCAN", "program": "our DFT code", "energy_above_hull_meV_per_atom": 1, "magnetic_order": "none"}, "run_times": {"this_property": ["Our DFT code, r²SCAN single point with Bader charges (7 atoms, 576 k-points): 23 s on 4 vCPUs (AMD EPYC)."]}}